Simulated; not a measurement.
{"title": "CHF₃ breaking its C–F bond, on bare ZrN(100)", "sort": "an etchant's dissociation", "process": "chemical etching, by neutral molecules or atoms in a vacuum, with no ions, light or solvent", "equation": "the surface + CHF₃(g) → CHF₂ (on 2 Zr) + F (on 1 Zr)", "notation": "A star marks an atom that is bound to the rest of the solid, a dot a dangling bond, and (g) one molecule or atom in the gas.", "surface": "bare ZrN(100).", "molecules": ["CHF₃, trifluoromethane"], "series": [{"series": "A molecule breaks one of its bonds on a bare surface (the surface: bare ZrN(100))", "what_changes": "the etchant", "here": "CHF₃"}, {"series": "A molecule breaks one of its bonds on a bare surface (the etchant: CHF₃)", "what_changes": "the surface and its site", "here": "bare ZrN(100)"}], "method": {"slab": "The slab was cut from the bulk crystal, with 4 atomic layers. The lowest 2 are held at the bulk's places. For this record DFT relaxed all but the 52 held atoms of the slab's 104 (Zr₅₂N₅₂), in a periodic cell of 11.67 by 11.67 Å at 90° (1.36 nm²) that is 25 Å high.", "dft": "Plane-wave PAW DFT, with a cutoff of 570 eV (around which the plane waves fade out), a 3×3 mesh of k-points centred on Γ, Gaussian smearing of 0.2 eV and a dipole correction. Each gas is one molecule in a box, at the same cutoff. Structures were converged on r²SCAN+rVV10's own forces, to 0.03 eV/Å unless a doubt says otherwise, by our optimiser, in which a learned potential only chooses the next point. Each energy is then a single point with a search for lower electronic states, magnetic ones included. The values in rev-vdW-DF2 and RPBE are such single points on r²SCAN+rVV10's structures, and not those methods' own minima or saddles. RPBE has no dispersion term, so can put a state that dispersion binds, as it does a large adsorbed molecule, far too high.", "search": "Paths were searched with the potential PET-MAD (PET-MAD-S 1.6, learned from r²SCAN without spin), with D3(BJ) added. From 3 choices of reacting atoms it relaxed 112 poses with the bonds half made, tried to climb from 16 of them to saddles, and drove the bonds from 10 other starts, and found 21 paths, repeats included. The choices were of these sorts: with only F drawn to Zr; with F drawn to Zr and C to N; with F drawn to Zr and C to Zr. 6 of the lowest paths were then tried in DFT. The record gives one that runs downhill from the gas if there is one, and otherwise the lowest, preferring those without side reactions. Each saddle has a negative curvature in DFT, and was followed down on both sides. A lower path, or another reaction altogether, may exist. Any barrier between the gas and the path's start wasn't searched for in DFT. Beside those counts, a second search from 40 new starts, with another learned potential, offered DFT no further path. The lowest product was sought from poses of the whole gas, and then by 373 relaxations in another learned potential, with the fragments set down at random sites or as in like cases' products. DFT relaxed 4 of the forms that those searches gave. The times that are listed leave out those searches' runs on the potentials.", "zero_point_terms": "They are harmonic, from the vibrations of 15 atoms at and around the reacting bonds, with all the others held.", "warnings": "The optimiser's points go through the program's interface for dynamics, which can warn of a trajectory's energy whenever the search jumps to an unrelated structure. A real change of electronic state at a given structure shows against its single point, and is then listed as a doubt."}, "known_errors": ["This sort of step hasn't been checked against measurements. Where 17 saddles from the same search were set against experiments, mostly for small molecules on silicon and metals, r²SCAN+rVV10's energy from the gas was off by 0.38 eV on average (70% of their mean size), and too low in 16. In a related check of 14 measured bonds of H, O, Cl and I atoms to metals, r²SCAN+rVV10 overbound by a mean 12% (28% in the four with a halogen), where RPBE erred by 5%.", "In a random 44 steps with a whole barrier, a harder search from another seed moved that by a mean 0.04 eV (3%), and lowered no highest saddle by over 0.05 eV, but in two it found only a barrier 0.3 or 0.5 eV (5 or 48%) higher. Of eight with a partial or stray path, it lowered one by 1.05 eV (75% of those barriers' mean). Of 11 with no barrier, it gave a saddle in one. ", "Energies are electronic ones, extrapolated to no smearing, with no zero-point, thermal or entropy terms and no spin–orbit coupling. They hold for this slab and coverage, and the slab's size wasn't varied for this case."], "doubts": ["Some of these results are doubtful; see the notes after them."], "reacting_bonds": {"mechanism_searched": "One C–F bond parts. The halves were drawn towards open atoms of the surface, but are free to end anywhere, or to part further.", "site_and_mechanism": "with F drawn to Zr and C to N", "bonds_to_break": ["F107–C105"], "pairs_that_the_search_drew_together": ["Zr79–F107", "N92–C105"]}, "outcome": "One saddle was found on the path. The lowest product found with no other bond of the gas parted is another form of CHF₂ (on 2 Zr) + F (on 1 Zr).", "values": [{"quantity": "barrier", "definition": "The energy of the saddle less that of the path's start.", "eV": {"r²SCAN+rVV10": 0.67, "rev-vdW-DF2": 0.58, "RPBE": 0.64}, "agreement": "The slab's 2 methods with dispersion span 0.09 eV, or 13% of r²SCAN+rVV10's value.", "zero_point_term_to_add_eV": {"r²SCAN+rVV10": -0.1}}, {"quantity": "saddle's energy from the gas", "definition": "The energy of the saddle less that of the reactants apart. It's negative where the saddle lies below the gas's level.", "eV": {"r²SCAN+rVV10": 0.17, "rev-vdW-DF2": 0.24, "RPBE": 0.81}, "agreement": "The slab's 2 methods with dispersion agree on the sign, and span 0.07 eV, or 41% of r²SCAN+rVV10's value. RPBE, without dispersion, has the same sign as r²SCAN+rVV10.", "zero_point_term_to_add_eV": {"r²SCAN+rVV10": -0.08}}, {"quantity": "reverse barrier", "definition": "The energy of the saddle less that of the path's end.", "eV": {"r²SCAN+rVV10": 3.56, "rev-vdW-DF2": 3.17, "RPBE": 3.18}, "agreement": "The slab's 2 methods with dispersion span 0.39 eV, or 11% of r²SCAN+rVV10's value.", "zero_point_term_to_add_eV": {"r²SCAN+rVV10": -0.01}}, {"quantity": "largest rise", "definition": "Each method's own largest rise from one state to a later one, between the reactants and the products, among the states that it calculated. In r²SCAN+rVV10 it's from the path's start to the saddle.", "eV": {"r²SCAN+rVV10": 0.67, "rev-vdW-DF2": 0.58, "RPBE": 0.81}, "agreement": "The slab's 2 methods with dispersion span 0.09 eV, or 13% of r²SCAN+rVV10's value.", "zero_point_term_to_add_eV": {"r²SCAN+rVV10": -0.1}}, {"quantity": "adsorption energy", "definition": "The energy of the path's start less that of the reactants apart. It's negative where the gas binds, before it reacts. Only places near the reacting sites were searched.", "eV": {"r²SCAN+rVV10": -0.49, "rev-vdW-DF2": -0.34, "RPBE": 0.17}, "agreement": "The slab's 2 methods with dispersion agree on the sign, and span 0.15 eV, or 31% of r²SCAN+rVV10's value. RPBE, without dispersion, has the opposite sign to r²SCAN+rVV10.", "zero_point_term_to_add_eV": {"r²SCAN+rVV10": 0.02}}, {"quantity": "reaction energy", "definition": "The energy of the path's end less that of the reactants apart. It's negative where the step releases energy. The product is the minimum in which this path ends, and may not be the lowest.", "eV": {"r²SCAN+rVV10": -3.38, "rev-vdW-DF2": -2.93, "RPBE": -2.37}, "agreement": "The slab's 2 methods with dispersion agree on the sign, and span 0.45 eV, or 13% of r²SCAN+rVV10's value. RPBE, without dispersion, has the same sign as r²SCAN+rVV10.", "zero_point_term_to_add_eV": {"r²SCAN+rVV10": -0.07}}, {"quantity": "reaction energy to the lowest product found", "definition": "The energy of the same bond's splitting, to the lowest product of a separate search over sites and conformers, which a learned potential proposed and DFT relaxed. No path to that product was calculated. This case's series take this value. In it C105 is bonded to H106, F109, F108 and Zr79; F107 is bonded to Zr89.", "eV": {"r²SCAN+rVV10": -3.48, "rev-vdW-DF2": -3.03, "RPBE": -2.48}, "agreement": "The slab's 2 methods with dispersion agree on the sign, and span 0.45 eV, or 13% of r²SCAN+rVV10's value. RPBE, without dispersion, has the same sign as r²SCAN+rVV10."}], "rate_constants": {"about": "log₁₀ of rates in s⁻¹ over one saddle at one site, by harmonic transition-state theory. Each takes its method's energies, and r²SCAN+rVV10's quantum vibrations of the atoms that the zero-point terms cover, with those under 50 cm⁻¹ raised to that. The spread is that of the methods with dispersion. It isn't the whole error, since tunnelling, other paths, anharmonic motion and the other atoms' entropy are left out. None is given where a barrier is too low for the theory, or from a molecule that the method binds by under 3kT. They haven't been checked against measurements, and aren't rates of growth or etching.", "tables": [{"of": "From the gas over the saddle. It's for a free site and an ideal gas at 1 Torr, and holds while adsorbed molecules mostly desorb again. None is given where they would mostly fill the site.", "rates": [{"celsius": 25, "log10_per_second": {"r²SCAN+rVV10": -0.3, "rev-vdW-DF2": -1.4, "RPBE": -11.1}, "spread_in_decades": 1.1}, {"celsius": 250, "log10_per_second": {"r²SCAN+rVV10": 1.0, "rev-vdW-DF2": 0.3, "RPBE": -5.2}, "spread_in_decades": 0.7}, {"celsius": 600, "log10_per_second": {"r²SCAN+rVV10": 1.9, "rev-vdW-DF2": 1.5, "RPBE": -1.8}, "spread_in_decades": 0.4}]}, {"of": "From the path's start over the saddle. The molecule can desorb instead, so this doesn't rank gases by how readily they react.", "rates": [{"celsius": 25, "log10_per_second": {"r²SCAN+rVV10": 3.1, "rev-vdW-DF2": 4.5, "RPBE": null}, "spread_in_decades": 1.4}, {"celsius": 250, "log10_per_second": {"r²SCAN+rVV10": 7.4, "rev-vdW-DF2": 8.3, "RPBE": null}, "spread_in_decades": 0.9}, {"celsius": 600, "log10_per_second": {"r²SCAN+rVV10": 9.9, "rev-vdW-DF2": 10.3, "RPBE": null}, "spread_in_decades": 0.4}]}, {"of": "Backwards from the path's end over the saddle.", "rates": [{"celsius": 25, "log10_per_second": {"r²SCAN+rVV10": -47.0, "rev-vdW-DF2": -40.4, "RPBE": -40.6}, "spread_in_decades": 6.6}, {"celsius": 250, "log10_per_second": {"r²SCAN+rVV10": -21.1, "rev-vdW-DF2": -17.3, "RPBE": -17.4}, "spread_in_decades": 3.8}, {"celsius": 600, "log10_per_second": {"r²SCAN+rVV10": -7.3, "rev-vdW-DF2": -5.0, "RPBE": -5.1}, "spread_in_decades": 2.3}]}]}, "notes": ["rev-vdW-DF2's values are less sure, since the program warned of the path's start and the saddle (density in vacuum).", "RPBE's values are less sure, since the program warned of the path's start, the saddle and the path's end (density in vacuum)."], "states": {"about": "All of these are r²SCAN+rVV10's, unless a key names another method. An atom's number is its place in the cell, and a bonded neighbour is any atom within about 1.3 times the sum of the covalent radii, which at a saddle can be a mere contact. Energies count from the surface before the step, with any arriving gas far away. An imaginary wavenumber is from DFT's curvature along a direction that the optimiser's model gave, so its size is a lower limit. Stiff vibrations are the harmonic ones above 1300 cm⁻¹, of the atoms around the reacting bonds alone. Atoms' moments are Hirshfeld's. Where a molecule has no bound empty level, its LUMO is a state of its box. A d band's centre is taken from 10 eV below the Fermi level to 5 eV above. The dipole is the whole cell's, and is positive where its positive end is on top.", "in_order": [{"state": "the surface before the step", "is": "a minimum", "bonded_neighbours_Å": {"Zr79": "N66 2.17, N92 2.29, N104 2.29, N102 2.29, N101 2.29", "N92": "Zr80 2.29, Zr83 2.29, Zr84 2.29, Zr79 2.29, Zr58 2.34"}, "bader_charges_e": {"Zr79": 1.99, "N92": -1.93}, "work_function_eV": 2.3, "d_band_centres_from_the_fermi_level_eV": {"Zr79": 0.78}, "dipole_e_Å": 0.32}, {"state": "the arriving gas", "is": "a molecule of CHF₃", "lengths_Å": {"F107–C105": 1.34}, "stiff_vibrations_per_cm": [1378, 1383, 3103], "bonded_neighbours_Å": {"C105": "H106 1.09, F108 1.34, F107 1.34, F109 1.34", "F107": "C105 1.34"}, "bader_charges_e": {"C105": 1.93, "F107": -0.67}, "homo_lumo_gap_eV": {"r²SCAN+rVV10": 9.86}}, {"state": "the path's start", "is": "a minimum", "energy_eV": -0.49, "lengths_Å": {"F107–C105": 1.36, "Zr79–F107": 2.69, "N92–C105": 3.08}, "stiff_vibrations_per_cm": [1330, 1375, 3109], "bonded_neighbours_Å": {"Zr79": "N66 2.19, N101 2.29, N104 2.29, N92 2.30, N102 2.30, F107 2.69", "N92": "Zr83 2.29, Zr79 2.30, Zr84 2.30, Zr80 2.31, Zr58 2.34", "C105": "H106 1.09, F108 1.32, F109 1.36, F107 1.36", "F107": "C105 1.36, Zr79 2.69"}, "bader_charges_e": {"Zr79": 2.02, "N92": -1.92, "C105": 1.86, "F107": -0.7, "sum over the atoms from the gas": -0.07}, "work_function_eV": 2.27, "dipole_e_Å": 0.33, "other_bonds_since_the_reactants": "Zr83–F109 formed"}, {"state": "the saddle", "is": "a saddle", "energy_eV": 0.17, "lengths_Å": {"F107–C105": 1.7, "Zr79–F107": 2.26, "N92–C105": 3.07}, "imaginary_wavenumber_per_cm": 761, "stiff_vibrations_per_cm": [1327, 3113], "bonded_neighbours_Å": {"Zr79": "N66 2.24, N101 2.29, N102 2.29, N92 2.30, N104 2.30, F107 2.26", "N92": "Zr83 2.30, Zr79 2.30, Zr80 2.30, Zr84 2.30, Zr58 2.32", "C105": "H106 1.09, F108 1.30, F109 1.34, F107 1.70", "F107": "C105 1.70, Zr79 2.26"}, "bader_charges_e": {"Zr79": 2.15, "N92": -1.9, "C105": 1.54, "F107": -0.64, "sum over the atoms from the gas": -0.36}, "moments_muB": {"cell": 0.47, "Zr79": 0.03, "N92": 0.0, "C105": 0.21, "F107": 0.06}, "work_function_eV": 2.39, "dipole_e_Å": 0.24, "other_bonds_since_the_reactants": "Zr83–F109 formed"}, {"state": "the path's end", "is": "a minimum", "energy_eV": -3.38, "lengths_Å": {"F107–C105": 3.93, "Zr79–F107": 1.95, "N92–C105": 2.88}, "stiff_vibrations_per_cm": [1328, 2978], "bonded_neighbours_Å": {"Zr79": "F107 1.95, N92 2.28, N102 2.30, N101 2.30, N104 2.30, N66 2.41", "N92": "Zr58 2.21, Zr79 2.28, Zr80 2.28, Zr83 2.30, Zr84 2.34", "C105": "H106 1.10, F108 1.38, F109 1.53, Zr84 2.42", "F107": "Zr79 1.95"}, "bader_charges_e": {"Zr79": 2.34, "N92": -1.83, "C105": 0.6, "F107": -0.74, "sum over the atoms from the gas": -1.5}, "work_function_eV": 3.06, "dipole_e_Å": -0.26, "other_bonds_since_the_reactants": "Zr83–F109 and Zr84–C105 formed"}]}, "structures": {"about": "Positions in Å of the reacting groups and the atoms that hold them, with the vacuum along +z. The minima and saddles are r²SCAN+rVV10's. The slab is periodic in its plane, so two bonded atoms may be printed a cell apart.", "the path's start": "Zr58 12.12 9.42 10.59; N66 9.87 8.98 10.60; Zr79 9.87 8.97 12.79; Zr80 11.67 11.68 12.78; Zr83 12.56 7.18 12.79; Zr84 14.37 9.88 12.78; N92 12.12 9.43 12.93; N101 7.63 8.53 12.92; N102 9.43 11.22 12.92; N104 10.32 6.73 12.89; C105 11.58 8.62 15.86; H106 12.14 9.46 15.45; F107 10.29 8.66 15.43; F108 11.56 8.59 17.19; F109 12.11 7.45 15.43", "the saddle": "Zr58 12.11 9.42 10.59; N66 9.87 8.98 10.63; Zr79 9.87 8.97 12.87; Zr80 11.67 11.68 12.77; Zr83 12.57 7.18 12.79; Zr84 14.38 9.88 12.78; N92 12.12 9.43 12.90; N101 7.62 8.52 12.91; N102 9.43 11.22 12.90; N104 10.32 6.72 12.87; C105 11.61 8.68 15.84; H106 12.19 9.54 15.51; F107 10.08 8.82 15.12; F108 11.33 8.60 17.11; F109 12.07 7.51 15.40", "the path's end": "Zr58 12.11 9.42 10.57; N66 9.87 8.98 10.66; Zr79 9.87 8.98 13.07; Zr80 11.67 11.68 12.79; Zr83 12.58 7.19 12.87; Zr84 14.38 9.87 12.92; N92 12.08 9.44 12.78; N101 7.63 8.53 12.85; N102 9.42 11.23 12.86; N104 10.33 6.74 12.87; C105 13.70 9.25 15.15; H106 14.34 9.00 16.01; F107 9.79 8.98 15.02; F108 12.73 10.09 15.66; F109 12.96 7.92 15.04"}, "notes_on_the_results": {"doubts": ["The program warned of the electronic state or energy of the lowest product (density in vacuum).", "The program warned of the lowest product in RPBE (density in vacuum).", "The program warned of the electronic state or energy of the path's start (density in vacuum).", "The program warned of the electronic state or energy of the saddle (density in vacuum).", "The program warned of the electronic state or energy of the path's end (density in vacuum)."]}, "run_times": ["search for the step's paths with the learned potential PET-MAD and D3(BJ) (109 atoms): 1,201 s on 16 vCPUs (AMD EPYC).", "starts for a second search with the learned potential PET-MAD and D3(BJ) (109 atoms): 445 s on 8 vCPUs (AMD EPYC).", "searches for saddles and their ends with a learned potential, and not DFT (109 atoms): 78 s on one shared H100.", "r²SCAN+rVV10 relaxation, with the learned potential PET-MAD choosing the steps, 8 runs (104 to 109 atoms): 201 to 754 s each on 16 vCPUs (AMD EPYC, AMD EPYC 9755, Intel Xeon).", "r²SCAN+rVV10 single point, with a search for lower electronic states, 10 runs (104 to 109 atoms): 996 to 2,964 s each on 16 vCPUs (AMD EPYC, AMD EPYC 9755, Intel Xeon, Intel Xeon 6975P-C, Intel Xeon Platinum 8488C).", "r²SCAN+rVV10 relaxation of a molecule in the DFT code, with the learned potential PET-MAD choosing the steps (5 atoms): 20 s on 8 vCPUs (AMD EPYC).", "r²SCAN+rVV10 single point of a molecule in the DFT code, with a search for lower electronic states (5 atoms): 22 s on 8 vCPUs (AMD EPYC).", "r²SCAN+rVV10 search for saddles and their ends in the DFT code, with the learned potential PET-MAD choosing the steps (109 atoms): 7,442 s on 16 vCPUs (Intel Xeon).", "r²SCAN+rVV10 search for saddles and their ends in the DFT code, with the learned potential PET-MAD choosing the steps (109 atoms): 10,057 s on 32 vCPUs (AMD EPYC).", "r²SCAN+rVV10 single point, with a search for lower electronic states, 4 runs (109 atoms): 424 to 784 s each on 32 vCPUs (AMD EPYC, Intel Xeon 6975P-C).", "a run of the DFT code that needed more memory (109 atoms): 1,888 s on 16 vCPUs (AMD EPYC 9755).", "rev-vdW-DF2 single point, with a search for lower electronic states, 2 runs (104 to 109 atoms): 672 to 783 s each on 16 vCPUs (AMD EPYC 9755, Intel Xeon).", "RPBE single point, with a search for lower electronic states, 2 runs (104 to 109 atoms): 442 to 808 s each on 16 vCPUs (AMD EPYC, AMD EPYC 9755).", "rev-vdW-DF2 single point of a molecule in the DFT code, with a search for lower electronic states (5 atoms): 11 s on 8 vCPUs (AMD EPYC).", "RPBE single point of a molecule in the DFT code, with a search for lower electronic states (5 atoms): 7 s on 8 vCPUs (AMD EPYC).", "rev-vdW-DF2 single points on 3 structures in the DFT code, with a search for lower electronic states (109 atoms): 1,105 s on 32 vCPUs (Intel Xeon).", "RPBE single points on 3 structures in the DFT code, with a search for lower electronic states (109 atoms): 869 s on 32 vCPUs (AMD EPYC).", "r²SCAN+rVV10 force constants by finite differences in the DFT code, 3 runs (104 to 109 atoms): 3,748 to 5,171 s each on 16 vCPUs (AMD EPYC, Intel Xeon).", "r²SCAN+rVV10 force constants by finite differences in the DFT code (5 atoms): 59 s on 8 vCPUs (AMD EPYC).", "r²SCAN+rVV10 force constants by finite differences in the DFT code (109 atoms): 7,032 s on 32 vCPUs (AMD EPYC)."]}